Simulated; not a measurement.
{"formula": "YPd6Sn", "space_group": "P4/mmm", "property": "orbital make-up of the electronic states", "method": {"name": "r²SCAN, with Löwdin's projections of the states", "program": "our DFT code", "known_error": "In our tests on 61 crystals, our DFT code and VASP agreed within 0.05 eV on a centre and 1 point on a share nine times in ten, but another choice of orbitals often changes a share by 10 to 60% of itself, and typically moves a centre by 0.1 eV, or by 0.3 for an early metal's d and 0.7 for a metal's p."}, "notes": ["Our DFT code projects the states on free atoms' orbitals, made orthogonal by Löwdin's method, and our own script averages over energy, so counts and shares are approximate.", "A shell's centre is the mean energy of the middle 80% of its filled states, over all its element's atoms, and its marks are the means around their 10% and 90% points. Its count includes its share of the bonds, so a formally empty shell has one too.", "Energies are from the Fermi level, and states are counted down to −12 eV, or −17 for Y 4d, Sn 5s and Sn 5p. A shell may have gaps between its marks, so its centre is a mean and needn't be a level. Weight in a distant band can pull a mark far out, and the centre too.", "Densities of states are of both spins, and are converged to about 5%, except beside narrow peaks and in dips. Those at the Fermi level are averaged over about 0.1 eV, so beside a steep edge they take in its tail.", "The rest of the states lies in shells that aren't named, such as most elements' outer s, or in no orbital, as between the atoms. Most metals' empty p shells aren't projected on, so their neighbours' counts and shares take in part of that weight.", "The d shell of Y is wide enough to take in part of the neighbours' states, so its weight in the filled states and at the Fermi level can be too high.", "These states are calculated without spin–orbit coupling, which would split Sn 5p."], "values": {"filled_shells": {"Y 4d": {"electrons_per_atom": 2.0, "centre_eV": -2.74, "lower_mark_eV": -4.6, "upper_mark_eV": -0.8}, "Pd 4d": {"electrons_per_atom": 9.4, "centre_eV": -2.7, "lower_mark_eV": -4.4, "upper_mark_eV": -1.0}, "Sn 5s": {"electrons_per_atom": 1.4, "centre_eV": -7.59, "lower_mark_eV": -9.5, "upper_mark_eV": -1.0}, "Sn 5p": {"electrons_per_atom": 2.3, "centre_eV": -4.38, "lower_mark_eV": -5.7, "upper_mark_eV": -1.4}}, "states_at_the_fermi_level_per_eV_per_atom": 0.21, "mean_states_per_eV_per_atom_in_ranges_from_the_fermi_level": {"−1.5 to 0 eV": 1.01, "−0.3 to 0 eV": 0.37, "0 to 0.3 eV": 0.19, "0 to 1.5 eV": 0.29}, "shares_at_the_fermi_level_percent": {"Pd 4d": 40, "Sn 5p": 15, "Y 4d": 11, "Sn 5s": 1, "the rest": 33}, "states_at_the_fermi_level_per_eV_per_atom_of_its_element": {"Y 4d": 0.18, "Pd 4d": 0.11, "Sn 5s": 0.023, "Sn 5p": 0.25}}, "structure": {"cell": {"a": 4.069, "c": 8.025}, "sites": [["Y", "1a", 0, 0, 0], ["Pd", "1c", 0.5, 0.5, 0], ["Pd", "1d", 0.5, 0.5, 0.5], ["Pd", "4i", 0, 0.5, 0.2595], ["Sn", "1b", 0, 0, 0.5]], "relaxed_in": "r²SCAN", "starting_structure": "a calculated one from the Alexandria database"}, "ground_state": {"method": "r²SCAN", "program": "our DFT code", "energy_above_hull_meV_per_atom": 4, "magnetic_order": "none"}, "notes_on_the_results": {"notes": ["Within 1.5 eV of the Fermi level the density of states, per eV and atom and averaged over about 0.1 eV, is highest (1.86) at −1.40 eV. Within 1.5 eV of the Fermi level it is lowest (0.19) at +0.20 eV."]}, "run_times": {"this_property": ["Our DFT code, r²SCAN single point with density of states (8 atoms, 405 k-points, 2,048-point k-mesh for the density of states): 43 s on 4 vCPUs (AMD EPYC)."]}}